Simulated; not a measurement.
{"formula": "Ca3Pd4Si2", "space_group": "C2/m", "property": "plasma frequency and Fermi velocity", "method": {"name": "r²SCAN", "program": "The DFT code and BoltzTraP2 26.3.1", "known_error": "In our tests on 28 metals, its plasma frequencies missed the measured ones by 13% in the median and were mostly too high, most of all in the magnets Fe and FeSn, at 1.7 and 2.6 times the measured."}, "notes": ["BoltzTraP2 interpolated the bands from 853 irreducible k-points. The sums over the Fermi surface are at 300 K, without spin–orbit coupling. The plasma frequency is Drude's, unscreened. All electrons are taken to have one mean free path λ, which isn't calculated. Correlations that make electrons heavier are left out."], "values": {"plasma_frequency_eV": 4.1, "rms_fermi_velocity_1e5_m_per_s": 5.94, "resistivity_times_mean_free_path_1e-16_ohm_m2": 19.7, "lowest_plasma_frequency_eV": 1.5, "highest_plasma_frequency_eV": 6.1, "resistivity_times_mean_free_path_along_best_axis_1e-16_ohm_m2": 10.2, "resistivity_times_mean_free_path_along_worst_axis_1e-16_ohm_m2": 80.2}, "structure": {"cell": {"a": 10.476, "b": 4.181, "c": 8.507, "beta": 101.56}, "sites": [["Ca", "2a", 0, 0, 0], ["Ca", "4i", 0.3825, 0, 0.6151], ["Pd", "4i", 0.0977, 0, 0.6404], ["Pd", "4i", 0.278, 0, 0.9148], ["Si", "4i", 0.3158, 0, 0.2156]], "relaxed_in": "r²SCAN", "starting_structure": "a calculated one from the Alexandria database"}, "ground_state": {"method": "r²SCAN", "program": "dft", "energy_above_hull_meV_per_atom": 63, "magnetic_order": "none"}, "notes_on_the_results": {"notes": ["The plasma frequency is 6.10 eV along b, 3.32 at 15° from the normal to the ab plane and 1.50 at 15° from a, with a root mean square of 4.10. On their own k-mesh, these sums have 0.37 states per eV and atom at the Fermi level.", "The resistivity times λ is 10.2 × 10⁻¹⁶ Ω m² along b, 24.0 at 13° from the normal to the ab plane and 80.2 at 13° from a, with a harmonic mean of 19.7."]}, "run_times": {"this_property": ["r²SCAN single point with band energies, 5 runs (9 atoms, 240 k-points): from 10 s (bands at 128 k-points) to 21 s (bands at 853 k-points) on 16 vCPUs (AMD EPYC), summing to 88 s.", "BoltzTraP2, band interpolation and Boltzmann transport, 3 runs (9 atoms, 4 bands): from 5 s (128 irreducible k-points) to 7 s (853 irreducible k-points) on 4 vCPUs (AMD EPYC), summing to 18 s.", "Together these used 25 vCPU-minutes."]}}